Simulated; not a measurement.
{"formula": "C14H12Cl2Te2", "space_group": "C2/c", "property": "relaxed structure and formation energy", "method": {"name": "r²SCAN+rVV10", "program": "dft", "known_error": "On molecular and organic crystals with hydrogen in our tests, none with a Hubbard U, it put 14 formation energies 0.1 eV per atom below their measured enthalpies, and made volumes 5% too small, on average. Its competing phases and elements may have used any of our builds. Put on one zero, their energies agreed within 0.13 meV per atom in nine of ten, but about one magnetic run in fifty ended in another state."}, "notes": ["The values with spin–orbit coupling rest on a further run, with no atom moved. All the others leave it out.", "The hull is built from a list of measured and predicted phases of these elements, in the same method. Most of those were relaxed by a learned potential and then loosely by DFT, which in a few left the potential's cell as it was.", "The formation energy leaves out zero-point energy, which matters with so much hydrogen.", "The cohesive energy is relative to free atoms, and not to free molecules.", "An organic compound can lie far above the hull and still keep, since its bonds change only over high barriers.", "The groups are judged by their atoms' distances, and leave out bonds to metals.", "A label such as C1 counts that element's sites, in the structure's order.", "Our list of phases has no other structure of this formula, so none was compared.", "In a crystal of molecules, the gap in r²SCAN+rVV10 was typically 35 to 45% narrower than by G₀W₀ in our tests."], "values": {"formation_energy_eV_per_atom": -0.006, "energy_above_hull_meV_per_atom": 191, "cohesive_energy_eV_per_atom": 4.79, "band_gap_eV": 2.23, "gap_is_direct": false, "least_direct_gap_eV": 2.28, "density_g_per_cm3": 2.31, "volume_Å3_per_atom": 12.14, "magnetic_order": "none", "formation_energy_with_spin_orbit_eV_per_atom": -0.006, "band_gap_with_spin_orbit_eV": 2.23, "least_direct_gap_with_spin_orbit_eV": 2.28, "covalent_groups_of_non_metals_per_formula_unit": {"C14H12Cl2Te2": 1}, "dimensions_of_bonding": 0, "is_polar": false, "nearest_neighbours_Å": {"C–H": 1.08, "C–C": 1.39, "C–Cl": 1.83, "C–Te": 2.13}, "neighbours": {"C1, C3, C5 and C7": "1 H at 1.08 to 1.09 Å and 2 C at 1.39 to 1.40 Å (C–C–C 120 to 121°)", "C2": "2 C at 1.39 and 1.40 Å (120° apart) and 1 Te at 2.13 Å", "C4": "3 C (2 at 1.40 and 1 at 1.49 Å)", "C6": "2 H at 1.09 Å (110° apart), 1 C at 1.49 Å and 1 Cl at 1.83 Å (C–C–Cl 111°)", "H1, H2, H3, H4, H5 and H6": "1 C at 1.08 to 1.09 Å", "Te": "1 C at 2.13 Å and 1 Te at 2.73 Å (C–Te–Te 99°)", "Cl": "1 C at 1.83 Å"}, "lowest_mixture_of_other_formulas": [{"formula": "CH4", "space_group": "I-43m", "share_of_atoms": 0.5, "formation_energy_eV_per_atom": -0.258, "structure_is_from": "the Materials Project"}, {"formula": "C", "share_of_atoms": 0.367}, {"formula": "Te3Cl2", "space_group": "P2_1/c", "share_of_atoms": 0.1, "formation_energy_eV_per_atom": -0.421, "structure_is_from": "the Materials Project"}, {"formula": "TeCl4", "space_group": "C2/c", "share_of_atoms": 0.033, "formation_energy_eV_per_atom": -0.803, "structure_is_from": "the Materials Project"}], "energy_above_that_mixture_meV_per_atom": 191}, "structure": {"cell": {"a": 23.887, "b": 8.037, "c": 7.662, "beta": 97.86}, "sites": [["C", "8f", 0.0672, 0.0376, 0.1937], ["C", "8f", 0.0884, 0.119, 0.7443], ["C", "8f", 0.0973, 0.1804, 0.2493], ["C", "8f", 0.1403, 0.1335, 0.8535], ["C", "8f", 0.1493, 0.1671, 0.3544], ["C", "8f", 0.1645, 0.2961, 0.9186], ["C", "8f", 0.1703, 0.0112, 0.4064], ["H", "8f", 0.0271, 0.0501, 0.1095], ["H", "8f", 0.0801, 0.3015, 0.2084], ["H", "8f", 0.1324, 0.3872, 0.9397], ["H", "8f", 0.1734, 0.2776, 0.3966], ["H", "8f", 0.1946, 0.2816, 0.0377], ["H", "8f", 0.2102, -0.0005, 0.9925], ["Te", "8f", 0.0404, 0.3294, 0.6403], ["Cl", "8f", 0.2047, 0.3926, 0.7583]], "relaxed_in": "r²SCAN+rVV10", "before_relaxation": {"source": "a measured one from the Crystallography Open Database", "space_group": "C2/c", "cell": {"a": 24.144, "b": 8.064, "c": 8.033, "beta": 97.67}, "sites": [["C", "8f", 0.0684, 0.0373, 0.1991], ["C", "8f", 0.0881, 0.1207, 0.7466], ["C", "8f", 0.0984, 0.1762, 0.2564], ["C", "8f", 0.1382, 0.1384, 0.8525], ["C", "8f", 0.1486, 0.1577, 0.3596], ["C", "8f", 0.1611, 0.3044, 0.9111], ["C", "8f", 0.1679, 0.0019, 0.407], ["H", "8f", 0.0349, 0.049, 0.1284], ["H", "8f", 0.0849, 0.2815, 0.2259], ["H", "8f", 0.1304, 0.3783, 0.9257], ["H", "8f", 0.1694, 0.2508, 0.3971], ["H", "8f", 0.184, 0.2919, 0.0192], ["H", "8f", 0.2017, 0.0091, 0.9771], ["Te", "8f", 0.039, 0.3255, 0.6434], ["Cl", "8f", 0.2024, 0.3948, 0.7651]]}}, "measured": ["Measured at an unlisted temperature: a = 24.144 Å, b = 8.064 Å, c = 8.033 Å and β = 97.67° (Journal of Organic Chemistry, 2005; COD 4020595). The relaxed volume is 6.0% smaller. In the measured cell, the relaxed fractional coordinates put every atom but H within 0.12 Å of its measured place, and every H within 0.29 Å. A measured place of H is often rough, above all where it was found with X-rays, which hardly see H and put it too near the atom that it is bonded to."], "notes_on_the_results": {"notes": ["DFT reaches this structure both by itself and after a learned potential has taken the relaxation's first steps. No distortion of lower symmetry was looked for, except any that an order of spins or orbitals brings, so the crystal may be unstable against one.", "Its volume ends 6% smaller than in the measured structure from which it began. The calculation leaves out thermal and zero-point expansion.", "The strongest bonds, judged by their lengths, form separate C₁₄H₁₂Te₂Cl₂ groups, and the shortest contact between those is H–H at 2.13 Å. Between atoms other than H it is C–C at 3.31 Å.", "The formation energy is relative to graphite, H₂ molecules, trigonal Te and Cl₂ molecules.", "No moments survive from a start with parallel spins.", "The band gap is indirect, from the zone-boundary point k = (0.5, 0.5, 0) to the zone-boundary point k = (1, 0, 0). The least direct gap lies at the zone-boundary point k = (1, 0, 0). Here k is in the reciprocal axes of the conventional cell."]}, "run_times": {"relaxation_and_ground_state": ["The learned potential PET-MAD, first guess at the structure, which DFT may not use (60 atoms): 42 s on 4 vCPUs (AMD EPYC).", "r²SCAN+rVV10 single point, 3 runs (60 atoms): from 12 s (9 k-points) to 23 s (15 k-points, spin-polarised) on 16 vCPUs, summing to 53 s.", "r²SCAN+rVV10 relaxation, 4 runs (60 atoms): from 13 s (15 k-points, 2 steps) to 40 s (60 k-points, 2 steps) on 16 vCPUs, summing to 1.9 min.", "r²SCAN+rVV10 single point with band energies, 2 runs (60 atoms, 15 k-points): 34 s (bands at 59 k-points) and 36 s (bands at 40 k-points) on 16 vCPUs (Intel Xeon).", "r²SCAN+rVV10+SOC single point with band energies (60 atoms, 9 k-points, bands at 9 k-points): 23 s on 16 vCPUs (Intel Xeon).", "Together these used 71 vCPU-minutes."]}}